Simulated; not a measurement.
{"formula": "FeB", "space_group": "Pnma", "property": "relaxed structure and ground state", "method": {"name": "vdW-DF2", "program": "VASP 6.6.1", "in_general": "The crystal is relaxed with density functional theory in VASP, a plane-wave PAW code, using vdW-DF2, a nonlocal van der Waals functional, with spin. DFT starts from a learned potential's guess (PET-MAD or PET-OMat) where that lies near the starting structure, and from the starting structure too where the guess goes far. A few collinear magnetic orders are tried wherever a moment survives, and the relaxation keeps the starting symmetry unless such an order lowers it. All this is at 0 K, for perfectly ordered crystals, without zero-point energy, spin–orbit coupling or a Hubbard U. VASP gives the energies, forces and stresses, and our own optimiser moves the atoms and the cell, with the stress corrected for the finite cutoff.", "caveats": ["This functional's exchange is a GGA's, which makes a magnetic insulator's gap far too narrow, or closes it. In our test rev-vdW-DF2 gave NiCl₂ 1.0 eV, where HSE06 gave 4.2."]}, "notes": ["This functional's exchange is a GGA's, which makes a magnetic insulator's gap far too narrow, or closes it. In our test rev-vdW-DF2 gave NiCl₂ 1.0 eV, where HSE06 gave 4.2."], "structure": {"cell": {"a": 5.568, "b": 2.96, "c": 4.049}, "sites": [["Fe", "4c", 0.1779, 0.25, 0.1178], ["B", "4c", 0.0331, 0.25, 0.6144]], "relaxed_in": "vdW-DF2", "starting_structure": "a measured one from the Crystallography Open Database", "before_relaxation": {"space_group": "Pnma", "cell": {"a": 5.502, "b": 2.948, "c": 4.06}, "sites": [["Fe", "4c", 0.1771, 0.25, 0.1199], ["B", "4c", 0.0363, 0.25, 0.6141]]}}, "values": {"volume_Å3_per_atom": 8.34, "density_g_per_cm3": 6.63, "formation_energy_eV_per_atom": -0.171, "band_gap_eV": 0.0, "magnetic_order": "ferromagnetic", "net_spin_moment_μB_per_formula_unit": 1.21, "largest_atomic_spin_moment_μB": 1.25}, "measured": ["Measured at 300 K: a = 5.502 Å, b = 2.948 Å and c = 4.060 Å (Bocarsly et al., Chemistry of Materials, 2019; COD 4003012). The relaxed volume is 1.3% larger. In the measured cell, the relaxed fractional coordinates put every atom within 0.02 Å of its measured place."], "notes_on_the_results": {"notes": ["Relaxed FeB: space group Pnma, 8 atoms in the primitive cell, 8.34 Å³ per atom, 6.63 g/cm³", "Neighbours: Fe has 7 B (1 at 2.17, 2 at 2.18 and 4 at 2.19 Å) and 6 Fe (4 at 2.63 and 2 at 2.65 Å). B has 2 B at 1.78 Å (112° apart) and 7 Fe (1 at 2.17, 2 at 2.18 and 4 at 2.19 Å).", "Formation energy: −0.171 eV per atom, from ferromagnetic bcc Fe (space group Im-3m) and α-rhombohedral B (space group R-3m).", "Magnetism: ferromagnetic, with a net moment of 1.21 μB per formula unit (μ₀M = 0.842 T). The moments within atomic spheres, whose radii are about 0.4 of each atom's shortest bond and so grow with it, are Fe 1.25, B −0.04 μB.", "This is the lowest state found from 21 collinear starts. On the structure relaxed from parallel spins, rougher runs with fewer k-points give the states these energies in meV per Fe, by the share of Fe–Fe pairs that are opposed: parallel, 0; none at 2.63 Å and half at 2.65 Å, +15.7; half at 2.63 Å and none at 2.65 Å, +30; half at 2.63 Å and half at 2.65 Å, +38; all at 2.63 Å and all at 2.65 Å, +56. With each relaxed and with the full k-points, the best other state lies 8.7 meV per Fe higher. The list leaves out further states, from +40 up.", "Band gap (vdW-DF2): none, so it is a metal. The density of states at the Fermi level, averaged over about 0.1 eV, is 0.88 per eV per atom. Its spin polarisation is 70%, in favour of the minority spin."]}, "run_times": {"this_calculation": ["VASP, vdW-DF2 single point, 17 runs (8 atoms): from 43 s (360 k-points, light settings) to 2.1 min (672 k-points, spin-polarised) on 16 vCPUs, summing to 18 min.", "VASP, vdW-DF2 single point, 14 runs (spin-polarised): from 2.2 min (16 atoms, 200 k-points, light settings) to 42 min (32 atoms, 96 k-points, light settings) on 32 vCPUs, summing to 91 min.", "The learned potential PET-OMat, finite-difference Hessian to precondition DFT's relaxation, 9 runs: from 8 s (16 atoms) to 14 s (32 atoms) on 4 vCPUs (AMD EPYC), summing to 98 s.", "VASP, vdW-DF2 relaxation, 2 runs (8 atoms, 280 k-points): 3.8 min (7 steps) and 6.7 min (spin-polarised, 5 steps) on 16 vCPUs (Intel Xeon).", "VASP, vdW-DF2 relaxation, 7 runs: from 5.5 min (16 atoms, 144 k-points, 4 steps) to 68 min (32 atoms, 84 k-points, spin-polarised, 5 steps) on 32 vCPUs (AMD EPYC), summing to 3.1 h.", "VASP, vdW-DF2 single point with band energies (8 atoms, 672 k-points, bands at 300 k-points, spin-polarised): 3.9 min on 16 vCPUs (Intel Xeon).", "Together these used 156 vCPU-hours."]}}